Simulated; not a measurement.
{"formula": "La4Bi2N", "space_group": "I4/mmm", "property": "orbital make-up of the electronic states", "method": {"name": "r²SCAN+rVV10, with Löwdin's projections of the states", "program": "our DFT code", "known_error": "In our tests on 61 crystals, our DFT code and VASP agreed within 0.05 eV on a centre and 1 point on a share nine times in ten, but another choice of orbitals often changes a share by 10 to 60% of itself, and typically moves a centre by 0.1 eV, or by 0.3 for an early metal's d and 0.7 for a metal's p."}, "notes": ["Our DFT code projects the states on free atoms' orbitals, made orthogonal by Löwdin's method, and our own script averages over energy, so counts and shares are approximate.", "A shell's centre is the mean energy of the middle 80% of its filled states, over all its element's atoms, and its marks are the means around their 10% and 90% points. Its count includes its share of the bonds, so a formally empty shell has one too.", "What a shell has below the lowest energy that is counted, as in the 2s bands of N, O and F, is left out, so its count can be short.", "Energies are from the Fermi level, and states are counted down to −12 eV, or −17 for Bi 6s. A shell may have gaps between its marks, so its centre is a mean and needn't be a level. Weight in a distant band can pull a mark far out, and the centre too.", "Densities of states are of both spins, and are converged to about 5%, except beside narrow peaks and in dips. Those at the Fermi level are averaged over about 0.1 eV, so beside a steep edge they take in its tail.", "The rest of the states lies in shells that aren't named, such as most elements' outer s, or in no orbital, as between the atoms. Most metals' empty p shells aren't projected on, so their neighbours' counts and shares take in part of that weight.", "The d shell of La is wide enough to take in part of the neighbours' states, so its weight in the filled states and at the Fermi level can be too high.", "The f shell of La is empty in the free atom, so its count is mixed in from other states, and its weight in the filled states and at the Fermi level depends much on the projection.", "These states are calculated without spin–orbit coupling, which would split Bi 6p."], "caution": "The crystal's structure or ground state is in some doubt; see the notes after the results.", "structure": {"cell": {"a": 4.947, "c": 17.246}, "sites": [["La", "4c", 0, 0.5, 0], ["La", "4e", 0, 0, 0.1637], ["Bi", "4e", 0, 0, 0.3572], ["N", "2a", 0, 0, 0]], "relaxed_in": "r²SCAN+rVV10", "starting_structure": "a calculated one from the Alexandria database"}, "values": {"filled_shells": {"La 5d": {"electrons_per_atom": 1.9, "centre_eV": -2.19, "lower_mark_eV": -5.4, "upper_mark_eV": -0.3}, "La 4f": {"electrons_per_atom": 0.2, "centre_eV": -1.96, "lower_mark_eV": -3.6, "upper_mark_eV": -0.2}, "Bi 6s": {"electrons_per_atom": 1.6, "centre_eV": -11.04, "lower_mark_eV": -11.2, "upper_mark_eV": -10.9}, "Bi 6p": {"electrons_per_atom": 3.7, "centre_eV": -2.61, "lower_mark_eV": -3.5, "upper_mark_eV": -1.9}, "N 2p": {"electrons_per_atom": 3.9, "centre_eV": -3.19, "lower_mark_eV": -4.1, "upper_mark_eV": -1.9}}, "states_at_the_fermi_level_per_eV_per_atom": 0.57, "mean_states_per_eV_per_atom_in_ranges_from_the_fermi_level": {"−1.5 to 0 eV": 0.29, "−0.3 to 0 eV": 0.53, "0 to 0.3 eV": 0.91, "0 to 1.5 eV": 1.75}, "shares_at_the_fermi_level_percent": {"La 5d": 79, "La 4f": 10, "Bi 6p": 5, "N 2p": 2, "the rest": 4}, "states_at_the_fermi_level_per_eV_per_atom_of_its_element": {"La 5d": 0.79, "La 4f": 0.098, "Bi 6s": 0.006, "Bi 6p": 0.092, "N 2p": 0.064}}, "ground_state": {"method": "r²SCAN+rVV10", "program": "our DFT code", "energy_above_hull_meV_per_atom": 71, "magnetic_order": "ferromagnetic", "kind_of_order_is_decided_in_this_method": false}, "notes_on_the_results": {"notes": ["Within 1.5 eV of the Fermi level the density of states, per eV and atom and averaged over about 0.1 eV, is highest (7.99) at the upper end of that range. Unaveraged, it is under 0.002, as in a gap or a very light band, from about −1.38 to −1.18 eV.", "The remaining notes are on the crystal's structure and ground state.", "DFT often gives a metal weak moments that the real one lacks, so this one's may not be real."]}, "run_times": {"this_property": ["Our DFT code, r²SCAN+rVV10 single point with density of states (7 atoms, 8×8×8 k-mesh, 14×14×14 k-mesh for the density of states, spin-polarised): 58 s on 16 vCPUs (AMD EPYC)."]}}